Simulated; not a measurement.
{"formula": "RhSF", "space_group": "P3m1", "property": "point defect", "of": {"defect": "interstitial F"}, "method": {"name": "r²SCAN+rVV10 supercell at one k-point, searched from several starting structures in PBEsol, relaxed in VASP, given its energies by single points in our DFT code, corrected for its size, and set against HSE06's band edges", "program": "VASP 6.6.1 for the supercells' structures, with our DFT code for their energies, our DFT code for the band edges and the permittivity, and pydefect 0.10.1 for the correction", "known_error": "This sort of defect wasn't checked systematically, but donors' levels deeper than 0.1 eV were 0.4 eV from measured ones on average, and anion vacancies' 0.6 eV; formation energies were 0.5 eV off for Schottky and Frenkel pairs, nearly all in halides, and a like calculation of neutral oxygen vacancies was 0.8 eV off. All those tests but the oxygen vacancies' had VASP's energies for the supercells, and not our DFT code's. The cells weren't relaxed again in our DFT code, which would usually change the energies only slightly. A capture's relaxation and emission peak are more sensitive to that."}, "notes": ["Charges from +1 to −1 were calculated, in a supercell of 54 atoms whose images lie 9.8 Å apart. There, at one mean-value k-point, away from Γ, VASP relaxed ten defect structures with PBEsol, and then, with r²SCAN+rVV10, the best at each charge that the defect held. A relaxation stops, often at its first step in the second functional, once it is predicted to gain under 4 meV more in the first or 8 meV in the second, and that gain is counted. One that runs out of steps may have up to 50 meV left. The size correction (after Kumagai and Oba) uses a static permittivity of 5.0 to 17.5 by axis.", "F₂ is taken as no richer than at 1000 K and 1 bar, and all else is at 0 K.", "Each charge's spin was chosen at a k-point that splits degenerate levels, and in PBEsol unless another came close there, so a higher one may be the true one. Only its likeliest places were calculated, so a lower one may have been missed. Only the nearest neighbours are listed, so longer bonds may be left out.", "The remaining notes are on the crystal's structure and ground state.", "In our tests on compounds of Rh, Ir, Pd, Pt or Au with oxygen or a halogen, the gap in r²SCAN+rVV10 was typically 30 to 50% narrower than HSE06's, which may itself be too wide."], "caution": "Some of these results are doubtful; see the notes after them.", "values": {"host_band_gap_eV": 2.05, "stable_charges": [1, -1], "transition_levels": [{"charges": "+1/-1", "above_valence_band_eV": 1.2, "below_conduction_band_eV": 0.85}], "formation_energy_with_fermi_level_at_valence_band_top_eV": {"+1": 0.15, "0": 1.71, "-1": 2.54}, "formation_energy_with_fermi_level_in_mid_gap_eV": null, "growth_for_these_energies": {"favours_the_defect": "most", "chemical_potentials_from_elements_at_0_K_eV": {"F": -2.17}, "in_equilibrium_with": ["solid RhF₃ from the Materials Project", "solid SF₆ from the Materials Project"]}, "opposite_growth": {"chemical_potentials_from_elements_at_0_K_eV": {"F": -2.49}, "in_equilibrium_with": ["solid Rh₁₇S₁₅ from the Materials Project", "solid Rh₃S₄ from the Materials Project"], "adds_to_formation_energy_eV": 0.31}, "capture_of_a_carrier": {"charge_before": 0, "captures": "electron", "zero_phonon_line_eV": 1.21, "relaxation_energy_eV": null, "mean_phonon_energy_meV": null, "huang_rhys_factor": null, "classical_barrier_to_nonradiative_capture_eV": null, "emission_peak_if_radiative_eV": null, "emission_width_at_300_K_eV": null}}, "structure": {"cell": {"a": 3.276, "c": 4.817}, "sites": [["Rh", "1a", 0, 0, 0], ["S", "1b", "1/3", "2/3", 0.2467], ["F", "1c", "2/3", "1/3", 0.7524]], "relaxed_in": "r²SCAN+rVV10", "starting_structure": "a guess, made by putting other elements into another crystal's structure, and relaxing or resizing it with learned potentials"}, "ground_state": {"method": "r²SCAN+rVV10", "program": "our DFT code", "energy_above_hull_meV_per_atom": 0, "magnetic_order": "none"}, "notes_on_the_results": {"notes": ["Aligned by the mean electrostatic potential, HSE06's valence-band top lies 0.64 eV below r²SCAN+rVV10's, and its conduction-band bottom 0.24 eV above r²SCAN+rVV10's, whose gap is 1.17 eV with the supercell's settings. Unless it is said below, a deep level stays put while those edges move, so its depth changes by that edge's shift.", "The formation energies and levels are from single points in our DFT code with r²SCAN+rVV10, at the same k-point, on the structures that VASP relaxed: the perfect cell's and the defect's at charges of +1, 0 and −1. The elements' energies are our DFT code's too, as the chemical potentials are. The structures, the spins, the orbitals that decide which states count, the trapped electron's binding and the relaxation that follows a capture are VASP's. So are r²SCAN's own gap and band edges above.", "The level (+1/−1) takes more than one electron at once (negative U), and there the charge 0 lies 0.36 eV higher.", "At a charge of −1, it has 1 Rh at 1.96 Å and 1 F at 2.28 Å, and one F atom has moved 0.8 Å away from it. At a charge of +1, it has 1 S at 1.58 Å.", "From its element at 0 K, whatever else that would form, it costs 2.17 eV less.", "At a charge of 0 the defect can capture an electron from the conduction-band bottom, which frees 1.21 eV. The energy that the atoms then give to phonons is uncertain, since before they move the captured carrier may lie partly in a band, so it isn't given, and nor is what follows from it. Any error in HSE06's gap passes into these energies. This capture is at the level (0/−1), 0.83 eV above the valence-band top and 1.21 eV below the conduction-band bottom. That isn't among the levels above, since the state at a charge of 0 misses being stable by 0.36 eV where it comes nearest. In that state, with one unpaired electron and 72% of the atoms' spin on three Rh, it has 1 S at 1.61 Å.", "These further numbers aren't settled. At a charge of 0 the search for a trapped electron found one that is bound by 0.56 eV, but only 20% of it lies on its leading atom. The distortion that traps the electron costs 0.22 eV, so that its light would peak at 1.27 eV.", "At one or more charges, the potentials at the distant atoms, on which the correction for the supercell's size is aligned, disagree among themselves. So that correction is unusually uncertain there, and the values that it's likeliest to spoil aren't given."]}, "run_times": {"this_property": ["Our DFT code, r²SCAN single point, 2 runs (3 atoms): 3 s (972 k-points) and 4 s (240 k-points) on 4 vCPUs.", "Our DFT code, r²SCAN single point with band energies, 3 runs (3 atoms, 240 k-points): from 3 s (bands at 17 k-points) to 6 s (bands at 193 k-points) on 4 vCPUs (AMD EPYC), summing to 13 s.", "Our DFT code, HSE06 single point with band energies (3 atoms, 384 k-points, bands at 3 k-points): 14 s on 16 vCPUs (Intel Xeon).", "Our DFT code, r²SCAN single point with band energies (3 atoms, 450 k-points, bands at 4 k-points): 7 s on 4 vCPUs (Intel Xeon).", "Our DFT code, r²SCAN DFPT Γ-point phonons, permittivity and Born charges with their ground state (3 atoms, 384 k-points, further k-points of its own for the field's response): 19 s on 4 vCPUs (Intel Xeon).", "pydefect, finite-size charge corrections, 18 runs: 2 to 3 s each on 4 vCPUs, summing to 38 s.", "Our DFT code, r²SCAN+rVV10 single point, 4 runs (1 k-point): from 16 s (54 atoms) to 68 s (55 atoms, spin-polarised) on 4 vCPUs (Intel Xeon), summing to 2.5 min.", "Our DFT code, r²SCAN+rVV10 single point with band energies (3 atoms, 450 k-points, bands at 4 k-points): 6 s on 4 vCPUs (Intel Xeon).", "Its runs, timed or not, include those on the perfect crystal, and any on an element, but not those behind its hull of competing phases."]}}